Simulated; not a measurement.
{"formula": "NaSmS2", "space_group": "R-3m", "property": "Seebeck coefficient against doping and temperature", "of": {"carriers": "holes"}, "method": {"name": "Boltzmann equation at a constant relaxation time, on HSE06's bands without spin–orbit coupling, as our own script fitted them to its levels and r²SCAN's", "program": "Our DFT code and BoltzTraP2 26.3.1", "known_error": "In our only tests with gaps over 1 eV in r²SCAN, on three oxides and TiCoSb, whose gaps reach 2.2 eV, it fell short of all 14 measured coefficients, typically by a third. Those tests were with spin–orbit coupling."}, "notes": ["BoltzTraP2 interpolated the bands from 339 k-points that symmetry leaves distinct, and misses further points near the edges by about 1 meV.", "Each mass is that of one parabolic band with as many holes and the same conductivity or Seebeck coefficient.", "The values without an axis are for grains of all orientations side by side.", "While one sign of carrier conducts, the coefficient depends on how the relaxation time changes with energy, and not on its length. The second set of values has scattering in proportion to the density of states, which in doped crystals missed measurements by more, nearly always falling short, and sometimes had the wrong sign.", "Doping only moves the Fermi level in the static crystal's bands, which is crude at 10²¹ per cm³. Phonon drag and polarons are left out, and whether the crystal can be so doped or so heated isn't calculated.", "The remaining notes are on the crystal's structure and ground state.", "Sm is calculated as trivalent, with its 4f electrons held in the core, so their moment and levels are left out. Its PAW file is pslibrary's, regenerated with an added f projector that was set by agreement with VASP.", "Sm's empty 4f level may really lie below the conduction band, and narrow the gap.", "The gap in r²SCAN is usually too narrow, unless a real 4f level lies inside it."], "caution": "Some of these results are doubtful; see the notes after them.", "structure": {"cell": {"a": 4.063, "c": 19.901}, "sites": [["Na", "3a", 0, 0, 0], ["Sm", "3b", 0, 0, 0.5], ["S", "6c", 0, 0, 0.2443]], "relaxed_in": "r²SCAN", "starting_structure": "a calculated one from the Materials Project"}, "values": {"net_doping_per_cm3": [1e+18, 1e+19, 1e+20, 1e+21], "seebeck_coefficient_microvolt_per_K": {"300 K": [657, 459, 264, 93], "600 K": [738, 540, 342, 155], "900 K": [785, 586, 389, 197]}, "seebeck_coefficient_with_scattering_by_density_of_states_microvolt_per_K": {"300 K": [608, 411, 226, 69], "600 K": [699, 501, 305, 122], "900 K": [744, 545, 348, 157]}, "seebeck_coefficient_by_axis_microvolt_per_K": {"a": {"300 K": [663, 466, 273, 106], "600 K": [753, 555, 358, 169], "900 K": [800, 602, 404, 210]}, "c": {"300 K": [649, 451, 252, 68], "600 K": [710, 512, 314, 123], "900 K": [750, 552, 354, 162]}}, "conductivity_over_relaxation_time_1e18_per_ohm_m_s": {"300 K": [0.022, 0.22, 2.1, 21], "600 K": [0.021, 0.21, 2.0, 20], "900 K": [0.02, 0.2, 1.9, 19]}, "conductivity_over_relaxation_time_by_axis_1e18_per_ohm_m_s": {"a": {"300 K": [0.019, 0.19, 1.9, 20], "600 K": [0.02, 0.2, 2.0, 21], "900 K": [0.02, 0.2, 2.0, 21]}, "c": {"300 K": [0.027, 0.27, 2.7, 22], "600 K": [0.022, 0.22, 2.2, 18], "900 K": [0.018, 0.18, 1.8, 16]}}, "fermi_level_below_the_valence_band_top_eV": {"300 K": [-0.13, -0.07, -0.01, 0.1], "600 K": [-0.32, -0.2, -0.08, 0.08], "900 K": [-0.52, -0.35, -0.16, 0.04]}, "conductivity_mass_in_electron_masses": {"300 K": [1.3, 1.3, 1.3, 1.4], "600 K": [1.4, 1.4, 1.4, 1.4], "900 K": [1.4, 1.4, 1.4, 1.5]}, "seebeck_mass_in_electron_masses": {"300 K": [3.6, 3.6, 3.5, 3.3], "600 K": [3.3, 3.3, 3.3, 3.2], "900 K": [3.2, 3.2, 3.2, 3.1]}, "highest_power_factor_over_relaxation_time_1e10_W_per_m_K2_s": {"300 K": 20, "600 K": 48, "900 K": 73}, "doping_at_that_power_factor_per_cm3": {"300 K": 4e+20, "600 K": 1e+21, "900 K": 1e+21}, "seebeck_coefficient_at_that_power_factor_microvolt_per_K": {"300 K": 149, "600 K": 155, "900 K": 197}, "gap_of_these_bands_eV": 3.11}, "ground_state": {"method": "r²SCAN", "program": "our DFT code", "energy_above_hull_meV_per_atom": 0, "magnetic_order_without_4f_moments": "none"}, "notes_on_the_results": {"notes": ["The bands are r²SCAN's, corrected by a fit to HSE06's own levels at 58 k-points. Near the edges the fit misses a point that is left out of it by about 1 meV, on average.", "The bands have a gap of 3.11 eV, against a gap of 2.57 eV in r²SCAN. The 4f electrons of Sm are held in the core. That leaves out their moments, which would scatter the carriers, and their levels, which may lie in the gap and trap them.", "Within 0.3 eV of their top, the valence bands have maxima at Γ (one valley, shared by 2 bands) and at Γ (one valley, 0.05 eV lower).", "These bands leave out spin–orbit coupling, which our DFT code can't give with the PAW files that we made to hold 4f in the core. It would change the coefficient wherever it splits or moves a band's edge, and may well split the holes', which several bands share. In VASP's r²SCAN, the bands have a gap of 2.53 eV with it, and a gap of 2.58 eV without.", "The highest power factor is sought among the dopings of 10¹⁷ to 10²¹ per cm³ that give the coefficient the carriers' own sign, and leave the Fermi level within 0.5 eV of the gap. At 600 and 900 K it is still rising at one of those limits.", "The remaining notes are on the crystal's structure and ground state.", "Learned potentials relaxed some other structures of this formula and put them higher, and DFT didn't calculate them, so one may still be lower."]}, "run_times": {"this_property": ["Our DFT code, r²SCAN single point with band energies, 6 runs (4 atoms, 108 k-points): from 5 s (bands at 10 k-points) to 9 s (bands at 177 k-points) on 4 vCPUs (AMD EPYC), summing to 44 s.", "Gaussian-process model of a hybrid's correction to the bands, 3 runs: 1 to 2 s each on 4 vCPUs (AMD EPYC), summing to 4 s.", "Our DFT code, HSE06 single point with band energies, 2 runs (4 atoms, 64 k-points, light settings): 61 s (bands at 20 k-points) and 85 s (bands at 28 k-points) on 16 vCPUs (AMD EPYC).", "BoltzTraP2, band interpolation and Boltzmann transport (4 atoms, 4 bands, 339 irreducible k-points): 5 s on 4 vCPUs (AMD EPYC).", "BoltzTraP2, band interpolation and search for valleys (4 atoms, 4 bands, 339 irreducible k-points): 5 s on 4 vCPUs (AMD EPYC).", "Together these used 43 vCPU-minutes."]}}